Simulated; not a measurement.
{"material": "amorphous SiO₂/largely crystalline HfO₂ with an oxide layer of 75% Y and 25% Ti", "family": "dipole layers between amorphous silica and largely crystalline hafnia", "design": {"dopant": "Ti", "codopant": "Y", "share": 75}, "added_cations_1e14_per_cm2": {"Ti": 1.81, "Y": 5.44}, "method": "Learned potentials made this structure. NEP89 quenched the two films, and PET-MAD relaxed them, and then, with every mass set to 25 u, melted the middle of the stack at 5000 K, held it at 3200 K for 4.5 ps, cooled it to 1400 K in 9 ps and then to 100 K, and relaxed it. r²SCAN at 500 eV (PAW, Γ point, dipole correction) then relaxed it for up to 12 steps, towards 0.12 eV/Å. Atoms tagged 0 stayed where the potentials put them, and those tagged 2 moved as one body. The undoped stacks' and crystalline oxides' values were calculated beforehand in the DFT code, with the same PAW files. A threshold shift is the vacuum step of a blank, which is the same stack with a layer of HfO₂, less this stack's.", "check_against_measurements": "This method missed its check: for six elements, differences between mean shifts were 0.32 V off, where 0.25 was allowed and predicting no change gives 0.44. That supports a large change's direction, and not its size. The other quantities are unchecked. Measured with Ti alone, in other stacks: about +0.25 V for 1 nm of its oxide (Maeng et al., Applied Physics Letters 96, 082905, 2010). Measured with Y alone, in other stacks: −0.14 V for 0.1 nm of its oxide, and −0.22 V for 0.7 nm (Zheng et al., IEEE Transactions on Electron Devices, 2022).", "limits": "There is no silicon channel, gate metal or fixed charge, and the layer was put at the interface by hand. The potentials have no explicit long-range electrostatics. PET-MAD's energies favour large dipoles more than r²SCAN's do, so it probably exaggerates differences between layers. The slab's free faces can set its gap. The melt's height is fixed by an assumed volume for each oxide, which the added thickness mostly repeats.", "note": "This is one small glass. Its step scatters from glass to glass by 0.6 to 1.2 V, depending on the layer, so only the mean of many is a prediction. A state's shares are as the DFT code divides it among the atoms, and another division would give other shares.", "zero_of_the_shifts": "The blank only adds HfO₂ to HfO₂, which should shift nothing, yet its vacuum step lies 0.26 ± 0.05 V from that of the stack with no layer, for an unknown cause. So the zero of these shifts is unsure by about that much, and those from the blank were mostly more negative than the measured ones. This layer's mean shift is negative from the blank and positive from the stack with no layer, so the calculation doesn't show which way it moves a threshold.", "threshold_shift_of_all_cells_V": {"mean": -0.217, "standard_error": 0.07, "cells": 128, "mean_from_the_stack_with_no_layer": 0.047}, "r2SCAN": {"vacuum_step_hafnia_less_silica_eV": -1.528, "slab_gap_eV": 3.136, "highest_filled_state_shares": {"Si": 0.01, "O": 0.94, "Hf": 0.01, "Y": 0.05, "Ti": 0.0}, "lowest_empty_state_shares": {"Si": 0.0, "O": 0.43, "Hf": 0.47, "Y": 0.0, "Ti": 0.1}, "threshold_shift_V": 0.055, "largest_force_left_eV_per_angstrom": 0.07, "dopants": {"Ti": {"effective_coordination_number": 4.43, "oxygen_bond_angstrom": 1.888, "share_of_its_oxygens_on_Si": 0.3, "share_of_its_oxygens_on_Hf": 0.7}, "Y": {"effective_coordination_number": 5.02, "oxygen_bond_angstrom": 2.243, "share_of_its_oxygens_on_Si": 0.45, "share_of_its_oxygens_on_Hf": 0.5}}, "Si_O_Si_bridges": 41, "oxygens_on_one_Si": 14, "O_O_bonds": 0}, "structure_from_the_learned_potentials": {"cell_angstrom": [10.5, 10.5, 29.0], "elements": "Si Si O O O O O Si O O Si O O O Si O O O Si O O Si Si O O O O Si O O O O Si O Si O Si O Si O O O O O Si O Si Si Si O O Si Si O O O O O O Si O O O O O Si O Si Si O Si O O O O Hf O Hf Hf Hf O O O O O O Hf Hf Hf O O O Hf Hf Hf O O O O O Hf O O O O Hf Hf O O Hf O Hf O O O Hf Hf O O O Hf Hf O O Hf O Hf Hf O Hf O Hf O O O O O O O O O O O O Y O O O O Y Y O Y Y O O O Ti Y Ti O O O O O", "tags": "000111010100000011001001000110110001111011011111100000000101101100010110222122122112112112122112112122221111222212121212121111222122111111112222111111111111111111111", "positions_angstrom": [[7.484, 8.54, 6.126], [7.099, 0.85, 6.114], [1.597, 6.34, 5.783], [1.316, 1.279, 17.778], [4.644, 6.508, 10.864], [8.516, 0.012, 11.328], [4.735, 9.194, 8.792], [6.852, 9.354, 13.69], [6.748, 2.186, 5.248], [0.509, 0.533, 10.703], [2.865, 2.581, 6.251], [6.34, 3.605, 7.358], [8.898, 7.745, 6.172], [1.711, 3.65, 5.814], [1.023, 4.974, 6.425], [5.766, 0.5, 7.014], [4.996, 6.7, 13.502], [9.562, 2.384, 13.764], [5.43, 6.338, 5.889], [4.28, 2.982, 5.61], [4.786, 4.005, 11.768], [6.027, 9.98, 8.264], [9.657, 0.68, 7.944], [9.724, 2.833, 11.162], [5.428, 6.012, 7.504], [2.886, 7.628, 7.74], [1.308, 4.886, 8.027], [3.992, 6.952, 12.302], [0.815, 6.184, 10.652], [9.919, 5.189, 6.233], [6.537, 0.202, 9.642], [0.65, 4.354, 12.627], [6.574, 5.019, 8.141], [10.076, 2.051, 8.739], [5.82, 3.424, 5.817], [1.626, 2.994, 10.023], [6.914, 0.37, 11.242], [2.253, 9.34, 14.775], [1.131, 5.912, 12.238], [6.456, 7.503, 5.46], [6.633, 1.789, 11.896], [4.6, 3.653, 14.523], [7.07, 8.876, 7.674], [0.518, 6.864, 13.372], [4.815, 4.95, 10.467], [6.265, 4.808, 9.699], [9.701, 3.508, 12.633], [8.844, 0.486, 17.351], [9.74, 9.945, 10.506], [3.097, 2.569, 7.85], [2.08, 8.963, 5.654], [1.762, 10.338, 6.484], [2.645, 7.499, 6.136], [8.332, 1.097, 7.134], [2.472, 10.2, 7.928], [7.482, 9.965, 5.314], [10.321, 6.966, 8.184], [1.939, 8.45, 9.724], [4.007, 6.961, 5.446], [0.566, 7.464, 9.652], [7.551, 7.929, 13.964], [2.395, 1.121, 5.73], [9.381, 9.973, 8.931], [3.592, 4.586, 9.449], [0.201, 0.15, 6.814], [9.241, 6.435, 7.062], [7.943, 5.784, 7.754], [0.276, 2.114, 10.197], [3.154, 8.936, 8.662], [10.127, 8.387, 10.669], [2.378, 3.784, 8.793], [5.884, 4.93, 5.162], [5.533, 4.311, 21.822], [5.535, 7.812, 21.815], [8.061, 0.818, 22.016], [5.955, 7.872, 19.417], [8.058, 7.816, 22.013], [4.276, 0.812, 23.399], [0.682, 0.996, 19.6], [9.526, 4.314, 23.411], [2.806, 7.808, 22.006], [6.306, 7.542, 17.59], [9.607, 2.097, 19.93], [0.286, 0.824, 21.818], [5.737, 3.96, 17.377], [2.061, 8.959, 17.365], [4.278, 4.31, 23.405], [3.832, 4.264, 16.238], [10.002, 5.954, 17.596], [5.566, 2.564, 23.779], [2.735, 5.773, 12.485], [0.282, 4.312, 21.828], [9.527, 7.815, 23.4], [0.731, 2.976, 16.523], [9.117, 3.883, 20.02], [3.127, 2.558, 23.834], [10.063, 7.087, 15.974], [7.279, 5.347, 15.363], [0.318, 9.566, 23.762], [5.64, 9.388, 14.835], [1.695, 9.562, 22.295], [0.284, 7.81, 21.818], [2.81, 0.815, 22.009], [3.128, 9.56, 23.82], [4.153, 0.906, 16.314], [9.348, 8.783, 20.129], [5.955, 4.377, 19.379], [3.996, 4.566, 19.442], [8.377, 6.07, 23.833], [9.53, 0.816, 23.403], [5.537, 0.822, 21.82], [1.691, 2.562, 22.308], [6.67, 6.104, 20.156], [5.566, 9.563, 23.767], [8.148, 4.694, 18.383], [6.943, 6.064, 22.304], [6.058, 0.674, 15.787], [8.058, 4.315, 22.025], [1.822, 2.61, 20.198], [3.128, 6.065, 23.831], [2.135, 7.826, 19.066], [6.945, 9.566, 22.303], [7.125, 2.993, 20.157], [9.545, 10.204, 16.134], [2.314, 0.136, 16.261], [4.008, 8.095, 19.317], [4.275, 7.809, 23.394], [1.69, 6.059, 22.307], [8.379, 9.565, 23.831], [7.707, 3.779, 16.517], [0.317, 6.066, 23.779], [6.942, 2.566, 22.31], [9.501, 10.313, 18.749], [7.35, 9.208, 20.125], [2.791, 1.396, 12.781], [1.448, 6.454, 17.678], [1.818, 6.057, 20.192], [9.742, 4.42, 16.154], [1.111, 9.45, 20.09], [9.152, 2.103, 17.099], [8.379, 2.564, 23.838], [5.566, 6.063, 23.771], [0.318, 2.562, 23.782], [2.807, 4.311, 22.022], [2.916, 3.412, 13.121], [0.194, 4.348, 18.79], [9.509, 7.259, 19.084], [3.271, 8.354, 12.208], [2.395, 3.664, 17.653], [1.998, 10.0, 12.651], [6.428, 3.484, 13.185], [7.215, 0.343, 17.334], [8.987, 6.374, 14.225], [1.755, 7.39, 15.597], [7.684, 0.151, 14.265], [2.032, 3.896, 15.223], [6.302, 9.658, 12.19], [9.668, 0.594, 14.46], [5.782, 7.104, 15.47], [2.209, 4.309, 19.415], [8.5, 4.573, 12.849], [6.849, 2.447, 15.265], [10.368, 10.042, 13.338], [0.94, 1.37, 15.304], [3.765, 6.199, 16.039]]}, "structure_after_r2SCAN": {"cell_angstrom": [10.5, 10.5, 29.0], "elements": "Si Si O O O O O Si O O Si O O O Si O O O Si O O Si Si O O O O Si O O O O Si O Si O Si O Si O O O O O Si O Si Si Si O O Si Si O O O O O O Si O O O O O Si O Si Si O Si O O O O Hf O Hf Hf Hf O O O O O O Hf Hf Hf O O O Hf Hf Hf O O O O O Hf O O O O Hf Hf O O Hf O Hf O O O Hf Hf O O O Hf Hf O O Hf O Hf Hf O Hf O Hf O O O O O O O O O O O O Y O O O O Y Y O Y Y O O O Ti Y Ti O O O O O", "tags": "000111010100000011001001000110110001111011011111100000000101101100010110222122122112112112122112112122221111222212121212121111222122111111112222111111111111111111111", "positions_angstrom": [[7.484, 8.54, 6.126], [7.099, 0.85, 6.114], [1.597, 6.34, 5.783], [1.271, 1.455, 17.617], [4.62, 6.535, 10.743], [8.519, 0.084, 11.29], [4.735, 9.194, 8.792], [6.847, 9.42, 13.582], [6.748, 2.186, 5.248], [0.527, 0.536, 10.67], [2.865, 2.581, 6.251], [6.34, 3.605, 7.358], [8.898, 7.745, 6.172], [1.711, 3.65, 5.814], [1.023, 4.974, 6.425], [5.766, 0.5, 7.014], [5.101, 6.593, 13.334], [9.568, 2.494, 13.749], [5.43, 6.338, 5.889], [4.28, 2.982, 5.61], [4.747, 4.024, 11.683], [6.027, 9.98, 8.264], [9.657, 0.68, 7.944], [9.732, 2.826, 11.136], [5.428, 6.012, 7.504], [2.886, 7.628, 7.74], [1.308, 4.886, 8.027], [4.024, 6.933, 12.215], [0.815, 6.199, 10.612], [9.919, 5.189, 6.233], [6.539, 0.265, 9.599], [0.653, 4.388, 12.559], [6.574, 5.019, 8.141], [10.076, 2.051, 8.739], [5.82, 3.424, 5.817], [1.641, 3.002, 10.02], [6.92, 0.463, 11.187], [2.276, 9.432, 14.665], [1.157, 5.934, 12.186], [6.456, 7.503, 5.46], [6.651, 1.882, 11.851], [4.562, 3.708, 14.433], [7.07, 8.876, 7.674], [0.555, 6.904, 13.307], [4.8, 4.97, 10.39], [6.279, 4.81, 9.697], [9.699, 3.568, 12.566], [8.773, 0.617, 17.204], [9.739, 9.963, 10.501], [3.097, 2.569, 7.85], [2.08, 8.963, 5.654], [1.762, 10.338, 6.484], [2.645, 7.499, 6.136], [8.332, 1.097, 7.134], [2.472, 10.2, 7.928], [7.482, 9.965, 5.314], [10.321, 6.966, 8.184], [1.93, 8.47, 9.725], [4.007, 6.961, 5.446], [0.554, 7.488, 9.638], [7.553, 8.001, 13.827], [2.395, 1.121, 5.73], [9.388, 9.968, 8.924], [3.598, 4.61, 9.367], [0.201, 0.15, 6.814], [9.241, 6.435, 7.062], [7.943, 5.784, 7.754], [0.294, 2.115, 10.181], [3.154, 8.936, 8.662], [10.113, 8.4, 10.667], [2.376, 3.784, 8.772], [5.884, 4.93, 5.162], [5.379, 4.568, 21.658], [5.382, 8.068, 21.651], [7.907, 1.074, 21.852], [5.854, 8.101, 19.243], [7.904, 8.072, 21.849], [4.123, 1.068, 23.235], [0.586, 1.23, 19.431], [9.372, 4.57, 23.247], [2.653, 8.065, 21.842], [6.19, 7.612, 17.45], [9.507, 2.343, 19.748], [0.132, 1.081, 21.654], [5.668, 4.11, 17.194], [1.973, 9.119, 17.236], [4.124, 4.566, 23.241], [3.748, 4.363, 16.108], [9.92, 6.145, 17.473], [5.413, 2.82, 23.615], [2.757, 5.781, 12.407], [0.128, 4.568, 21.664], [9.373, 8.071, 23.236], [0.652, 3.071, 16.286], [8.981, 4.11, 19.89], [2.973, 2.814, 23.67], [9.997, 7.235, 15.833], [7.241, 5.414, 15.168], [0.164, 9.822, 23.598], [5.628, 9.435, 14.713], [1.541, 9.818, 22.131], [0.13, 8.067, 21.653], [2.657, 1.071, 21.845], [2.974, 9.816, 23.656], [4.128, 1.011, 16.168], [9.235, 8.992, 19.988], [5.846, 4.618, 19.18], [3.881, 4.823, 19.17], [8.223, 6.326, 23.669], [9.376, 1.072, 23.238], [5.383, 1.078, 21.656], [1.537, 2.818, 22.144], [6.542, 6.339, 20.002], [5.412, 9.819, 23.603], [8.038, 4.889, 18.218], [6.789, 6.32, 22.14], [6.025, 0.766, 15.616], [7.904, 4.571, 21.861], [1.71, 2.86, 20.026], [2.974, 6.321, 23.666], [2.041, 8.052, 18.946], [6.791, 9.822, 22.139], [6.968, 3.229, 20.005], [9.506, 10.302, 16.029], [2.289, 0.251, 16.126], [3.911, 8.353, 19.166], [4.121, 8.065, 23.23], [1.536, 6.315, 22.143], [8.225, 9.821, 23.667], [7.649, 3.9, 16.376], [0.163, 6.323, 23.615], [6.789, 2.822, 22.146], [9.42, 10.523, 18.624], [7.239, 9.436, 19.947], [2.796, 1.394, 12.645], [1.372, 6.63, 17.569], [1.726, 6.303, 20.059], [9.702, 4.571, 16.041], [1.029, 9.692, 19.941], [9.082, 2.225, 16.939], [8.225, 2.82, 23.674], [5.412, 6.319, 23.607], [0.165, 2.818, 23.618], [2.653, 4.567, 21.858], [2.923, 3.402, 12.987], [0.072, 4.639, 18.756], [9.39, 7.495, 18.918], [3.33, 8.349, 12.201], [2.204, 3.88, 17.471], [2.029, 10.003, 12.532], [6.405, 3.635, 13.109], [7.149, 0.438, 17.178], [8.982, 6.447, 14.099], [1.707, 7.511, 15.482], [7.668, 0.222, 14.154], [2.001, 3.909, 15.033], [6.285, 9.737, 12.094], [9.661, 0.65, 14.338], [5.74, 7.162, 15.313], [2.074, 4.557, 19.228], [8.506, 4.642, 12.722], [6.831, 2.538, 15.136], [10.373, 10.075, 13.233], [0.91, 1.409, 15.136], [3.69, 6.291, 15.85]]}, "run_times": ["melt and quench of 2 cells with the learned potential PET-MAD, 64 runs (165 atoms): 2,120 to 9,281 s each on 4 vCPUs (AMD EPYC, Intel Xeon).", "r²SCAN relaxation, 128 runs (165 atoms): 113 to 1,138 s each on 16 vCPUs (AMD EPYC, Intel Xeon).", "HSE06 single point, 4 runs (165 atoms): 720 to 931 s each on 16 vCPUs (Intel Xeon)."]}